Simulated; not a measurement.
{"formula": "C34H28O2", "space_group": "P-1", "property": "spin–orbit splittings at the band edges", "method": {"name": "r²SCAN with spin–orbit coupling", "program": "dft", "known_error": "In our tests on 11 semiconductors with no atom heavier than tellurium, r²SCAN's split-off energies were typically 5% under the measured ones (in Carrier and Wei, arXiv:cond-mat/0403409), while its gaps are usually too narrow, and its spin splittings have had only one test against measurement (Sakano et al., arXiv:1205.3005)."}, "notes": ["The bands, and so the gap, were made self-consistent with spin–orbit coupling, with no atom moved.", "The crystal has an inversion, which with time reversal keeps every level twofold, so no band's spins are split.", "Coordinates of k are in the reciprocal axes of the conventional cell.", "The remaining notes are on the crystal's structure and ground state.", "In a crystal of molecules, the gap in r²SCAN+rVV10 was typically 35 to 45% narrower than by G₀W₀ in our tests."], "values": {"r²SCAN_gap_without_the_coupling_eV": 3.04, "r²SCAN_gap_with_the_coupling_eV": 3.04, "valence_top_at": "zone-boundary point k = (0, 0.5, −0.5)", "conduction_bottom_at": "zone-boundary point k = (0, 0, 0.5)", "valence_spin_splitting_meV": 0, "valence_spin_splitting_coefficient_α_eV_Å": 0, "conduction_spin_splitting_meV": 0, "conduction_spin_splitting_coefficient_α_eV_Å": 0}, "structure": {"cell": {"a": 8.275, "b": 8.663, "c": 9.392, "alpha": 108.98, "beta": 95.84, "gamma": 109.03}, "sites": [["C", "2i", 0.0048, 0.4597, 0.3446], ["C", "2i", 0.0729, 0.4241, 0.5849], ["C", "2i", 0.0778, 0.3837, 0.4296], ["C", "2i", 0.0833, 0.1159, 0.8824], ["C", "2i", 0.1319, 0.298, 0.9451], ["C", "2i", 0.1962, 0.0399, 0.9215], ["C", "2i", 0.2707, 0.0359, 0.5468], ["C", "2i", 0.2768, 0.9549, 0.395], ["C", "2i", 0.2957, 0.4044, 0.0457], ["C", "2i", 0.3603, 0.1453, 0.0225], ["C", "2i", 0.3766, 0.2133, 0.6302], ["C", "2i", 0.3865, 0.05, 0.3231], ["C", "2i", 0.3838, 0.9552, 0.1591], ["C", "2i", 0.4092, 0.328, 0.0832], ["C", "2i", 0.4797, 0.0606, 0.0696], ["C", "2i", 0.4875, 0.3087, 0.5604], ["C", "2i", 0.4923, 0.228, 0.4076], ["H", "2i", 0.009, 0.4289, 0.2237], ["H", "2i", 0.044, 0.9679, 0.1957], ["H", "2i", 0.0416, 0.3565, 0.917], ["H", "2i", 0.1291, 0.364, 0.6507], ["H", "2i", 0.1396, 0.2939, 0.3756], ["H", "2i", 0.1546, 0.8973, 0.8754], ["H", "2i", 0.1853, 0.9607, 0.6012], ["H", "2i", 0.1975, 0.8163, 0.3297], ["H", "2i", 0.334, 0.5464, 0.0932], ["H", "2i", 0.3733, 0.275, 0.75], ["H", "2i", 0.3973, 0.8343, 0.8562], ["H", "2i", 0.4181, 0.6955, 0.6431], ["H", "2i", 0.4278, 0.5541, 0.3749], ["H", "2i", 0.4615, 0.5892, 0.8411], ["O", "2i", 0.2972, 0.797, 0.0929]], "relaxed_in": "r²SCAN+rVV10", "starting_structure": "a measured one from the Crystallography Open Database"}, "ground_state": {"method": "r²SCAN+rVV10", "program": "dft", "energy_above_hull_meV_per_atom": 169, "magnetic_order": "none"}, "notes_on_the_results": {"notes": ["Without the coupling, neither edge is a threefold level that lies clear of the other bands, so no split-off energy is given.", "The remaining notes are on the crystal's structure and ground state.", "Its volume ends 5% smaller than in the measured structure from which it began. The calculation leaves out thermal and zero-point expansion."]}, "run_times": {"this_property": ["r²SCAN single point, 2 runs (64 atoms): 12 s (3×3×3 k-mesh) and 31 s (80 k-points) on 16 vCPUs (Intel Xeon).", "r²SCAN single point with band energies, 3 runs (64 atoms, 3×3×3 k-mesh): from 14 s (bands at 15 k-points) to 20 s (bands at 29 k-points) on 16 vCPUs, summing to 50 s.", "r²SCAN+SOC single point with band energies (64 atoms, 3×3×3 k-mesh, with a search for the band edges over many further k-points): 29 s on 16 vCPUs (Intel Xeon).", "Together these used 33 vCPU-minutes."]}}